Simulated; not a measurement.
{"formula": "ScHf4N5", "space_group": "I4/m", "property": "plasma frequency and Fermi velocity", "method": {"name": "r²SCAN", "program": "The DFT code and BoltzTraP2 26.3.1", "known_error": "In our tests on 28 metals, its plasma frequencies missed the measured ones by 13% in the median and were mostly too high, most of all in the magnets Fe and FeSn, at 1.7 and 2.6 times the measured."}, "notes": ["BoltzTraP2 interpolated the bands from 5764 irreducible k-points. The sums over the Fermi surface are at 300 K, without spin–orbit coupling. The plasma frequency is Drude's, unscreened. All electrons are taken to have one mean free path λ, which isn't calculated. Correlations that make electrons heavier are left out."], "values": {"plasma_frequency_eV": 7.75, "rms_fermi_velocity_1e5_m_per_s": 9.95, "resistivity_times_mean_free_path_1e-16_ohm_m2": 8.49, "lowest_plasma_frequency_eV": 7.48, "highest_plasma_frequency_eV": 8.27, "resistivity_times_mean_free_path_along_best_axis_1e-16_ohm_m2": 7.58, "resistivity_times_mean_free_path_along_worst_axis_1e-16_ohm_m2": 9.03}, "structure": {"cell": {"a": 7.139, "c": 4.519}, "sites": [["Sc", "2a", 0, 0, 0], ["Hf", "8h", 0.201, 0.3974, 0], ["N", "2b", 0, 0, 0.5], ["N", "8h", 0.0987, 0.6992, 0]], "relaxed_in": "r²SCAN", "starting_structure": "a calculated one from the Alexandria database"}, "ground_state": {"method": "r²SCAN", "program": "dft", "energy_above_hull_meV_per_atom": 10, "magnetic_order": "none"}, "notes_on_the_results": {"notes": ["The plasma frequency is 7.48 eV in the ab plane and 8.27 along c, with a root mean square of 7.75.", "The resistivity times λ is 9.03 × 10⁻¹⁶ Ω m² in the ab plane and 7.58 along c, with a harmonic mean of 8.49."]}, "run_times": {"this_property": ["r²SCAN single point with band energies (10 atoms, 384 k-points, bands at 94 k-points): 10 s on 4 vCPUs (AMD EPYC).", "r²SCAN single point with band energies, 10 runs (10 atoms, 384 k-points): from 10 s (bands at 320 k-points) to 32 s (bands at 1,921 k-points) on 16 vCPUs, summing to 3.1 min.", "BoltzTraP2, band interpolation and Boltzmann transport, 4 runs (10 atoms, 5 bands): from 11 s (94 irreducible k-points) to 32 s (1,998 irreducible k-points) on 4 vCPUs (AMD EPYC), summing to 70 s.", "BoltzTraP2, band interpolation and Boltzmann transport (10 atoms, 5 bands, 5,764 irreducible k-points): 2.7 min on 32 vCPUs (AMD EPYC).", "Together these used 2.3 vCPU-hours."]}}